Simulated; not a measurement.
{"formula": "BaPtCuAl5", "space_group": "Imm2", "property": "plasma frequency and Fermi velocity", "method": {"name": "r²SCAN", "program": "The DFT code and BoltzTraP2 26.3.1", "known_error": "In our tests on 28 metals, its plasma frequencies missed the measured ones by 13% in the median and were mostly too high, most of all in the magnets Fe and FeSn, at 1.7 and 2.6 times the measured."}, "notes": ["BoltzTraP2 interpolated the bands from 244 irreducible k-points. The sums over the Fermi surface are at 300 K, without spin–orbit coupling. The plasma frequency is Drude's, unscreened. All electrons are taken to have one mean free path λ, which isn't calculated. Correlations that make electrons heavier are left out."], "structure": {"cell": {"a": 4.165, "b": 7.263, "c": 10.213}, "sites": [["Ba", "2a", 0, 0, 0], ["Pt", "2b", 0, 0.5, 0.2253], ["Cu", "2b", 0, 0.5, 0.7613], ["Al", "2b", 0, 0.5, 0.99], ["Al", "4d", 0, 0.1865, 0.338], ["Al", "4d", 0, 0.1877, 0.659]], "relaxed_in": "r²SCAN", "starting_structure": "a calculated one from the Open Quantum Materials Database"}, "values": {"plasma_frequency_eV": 4.81, "rms_fermi_velocity_1e5_m_per_s": 7.89, "resistivity_times_mean_free_path_1e-16_ohm_m2": 17.9, "lowest_plasma_frequency_eV": 4.3, "highest_plasma_frequency_eV": 5.57, "resistivity_times_mean_free_path_along_best_axis_1e-16_ohm_m2": 13.5, "resistivity_times_mean_free_path_along_worst_axis_1e-16_ohm_m2": 21.7}, "ground_state": {"method": "r²SCAN", "program": "dft", "energy_above_hull_meV_per_atom": 2, "magnetic_order": "none"}, "notes_on_the_results": {"notes": ["The plasma frequency is 5.57 eV along a, 4.46 along c and 4.30 along b, with a root mean square of 4.81. On their own k-mesh, these sums have 0.27 states per eV and atom at the Fermi level.", "The resistivity times λ is 13.5 × 10⁻¹⁶ Ω m² along a, 21.1 along c and 21.7 along b, with a harmonic mean of 17.9."]}, "run_times": {"this_property": ["r²SCAN single point with band energies (8 atoms, 288 k-points, bands at 98 k-points): 33 s on 4 vCPUs (AMD EPYC).", "r²SCAN single point with band energies, 2 runs (8 atoms, 288 k-points): 18 s (bands at 244 k-points) and 18 s (bands at 320 k-points) on 16 vCPUs (AMD EPYC).", "BoltzTraP2, band interpolation and Boltzmann transport, 2 runs (8 atoms, 5 bands): 8 s (98 irreducible k-points) and 9 s (244 irreducible k-points) on 4 vCPUs (AMD EPYC).", "Together these used 13 vCPU-minutes."]}}